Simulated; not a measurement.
{"step": "OC(O)CC(O)CF2O* → OC(O)CC(O)CFO* + F*", "face": "Cu(111)", "about": "Part of a network of reactions for the thermal atomic layer deposition of Cu on itself. The slab was cut from the crystal at rev-vdW-DF2's lattice (a = 3.608 Å), and is 6.2 Å thick, with its lowest 50% of atoms held. In rev-vdW-DF2's tests of this slab with Cl, CO and an adatom, a finer k-mesh than the energies' moved an energy of adsorption by up to 0.02 eV (1.4%), a wider cell (where the site was the same) by 0.03 eV (2.2%), and more held layers by 0.04 eV (3.0%), where the percentages are of those energies' mean size.", "method": "Plane-wave PAW DFT in our DFT code. rev-vdW-DF2 made the structures and vibrations, from starts that learned potentials proposed, and r²SCAN+rVV10, optB88-vdW and RPBE are single points on those structures. optB88-vdW is close kin to rev-vdW-DF2, so their agreement shows little, and RPBE has no dispersion, so it binds large fragments too weakly. A star marks what is adsorbed. Each fragment is alone in its cell on a clean face, where a film that grows is crowded and rough. Energies are electronic, with no zero-point energy unless they say so. The slab is Cu100, with its lowest 50 atoms held, in a cell of 1.41 nm² by 22.5 Å, with a dipole correction. Its k-mesh is 2×2 shifted for structures and 3×3 shifted for energies, which are extrapolated from a Gaussian smearing of 0.2 eV. Each energy had a search for lower electronic states. rev-vdW-DF2's also tested for a magnet, and the other methods have spin only where it found one. Wavenumbers are with the slab held still, so by the reduced mass the stretch of a bond to one of its atoms is too low, by up to about half where that atom is much the lighter. Reactants and products are each at their lowest found, and apart, from runs that aren't among those timed here. Atoms count as bonded within 1.22 times the sum of their covalent radii plus 0.1 Å, and hollows of different stacking aren't told apart.", "search": "The learned potential PET-MAD began 18 scans and 40 guesses with the bonds half made, and refined the lowest, which it also tried at 24 other places. Another learned potential climbed from 32 copies of the lowest tops. DFT tried 1 of the lowest paths, and a lower one may exist. Moves between sites and conformers are taken to be faster than the step. One calculator jumped between all these structures, which is the likely cause of any warning on its trajectory's energy.", "known_errors": ["Against 15 barriers of small molecules on Ru, Rh, Ir and NiAl, derived from measurements (three are those of functionals that match molecular beams, one of them RPBE), the mean absolute error was 0.41 eV (46% of the mean size) in rev-vdW-DF2, 0.50 (55%) in r²SCAN+rVV10, 0.35 (39%) in optB88-vdW and 0.16 (18%) in RPBE. On average rev-vdW-DF2 put the 7 from the gas 0.56 eV (77%) too low, the 5 splittings on the surface 0.29 eV (31%) too low and the 3 recombinations 0.28 eV (22%) too high. In rev-vdW-DF2, 29 differences between them of over 0.2 eV (0.87 on average) were 58% off, and 86% had the right sign. So rev-vdW-DF2 missed our pass mark (0.2 eV and 25%, with differences under 50% off and 85% right in sign). RPBE met it. Trends between faces are barely tested. No measured case had a halogen, a precursor or a large ligand, or was on Mo or a silicide.", "A random 162 steps were searched again on PET-MAD alone, about three times as hard and from another seed. In rev-vdW-DF2 its top was over 0.1 eV lower (about 14% of a typical barrier) in 24, and that much higher in 11. Only 10 of the lower ones were converged saddles that lead to the products, and those were at most 0.5 eV lower.", "As a test of the program alone, VASP made r²SCAN+rVV10 single points on the same structures for 1099 steps of smaller fragments without spin. Its barriers differed from our DFT code's by a mean 0.004 eV (0.6% of their mean size), and by at most 0.03."], "outcome": "The top is a saddle that was converged on DFT's forces, with a negative curvature along its mode. DFT relaxations from its two sides gave the structures before and after it. Those could stop at 0.05 eV/Å, so either may be a shelf and no true minimum.", "top_above_the_reactants_eV": {"rev-vdW-DF2": 0.12, "r²SCAN+rVV10": 0.14, "optB88-vdW": 0.09, "RPBE": 0.16, "range": "0.07 eV, 55% of their mean size (0.05 eV without RPBE)"}, "reaction_energy_eV": {"rev-vdW-DF2": -0.55, "r²SCAN+rVV10": -0.43, "optB88-vdW": -0.63, "RPBE": -1.02, "range": "0.59 eV, 90% of their mean size (0.20 eV without RPBE)", "signs": "agree"}, "rates": {"about": "By transition-state theory, at kT/h over the highest in free energy of the top and the two sides, with no tunnelling, diffusion or count of equivalent paths. Where two fragments meet, a constant is per site, and is to be multiplied by both coverages. The adsorbate's atoms vibrate harmonically on a rigid slab, with imaginary modes and those under 50 cm⁻¹ raised to that, which understates the entropy of what is loosely bound.", "°C": [200, 300, 400], "forward": {"rev-vdW-DF2_zero_point_change_to_the_top_eV": -0.03, "rev-vdW-DF2_prefactor_over_the_top_at_300_°C_per_s": "2.9e+12", "log10_rate_constant_per_s": {"rev-vdW-DF2": [11.5, 11.7, 11.8], "r²SCAN+rVV10": [11.2, 11.5, 11.6], "optB88-vdW": [11.7, 11.9, 12.0], "RPBE": [11.0, 11.3, 11.5], "range": [0.7, 0.6, 0.5], "range_without_RPBE": [0.5, 0.4, 0.4]}}, "backward": {"rev-vdW-DF2_zero_point_change_to_the_top_eV": -0.01, "rev-vdW-DF2_prefactor_over_the_top_at_300_°C_per_s": "9.7e+10", "log10_rate_constant_per_s": {"rev-vdW-DF2": [4.0, 5.2, 6.0], "r²SCAN+rVV10": [5.1, 6.1, 6.8], "optB88-vdW": [3.5, 4.7, 5.6], "RPBE": [-1.5, 0.6, 2.1], "range": [6.6, 5.5, 4.7], "range_without_RPBE": [1.6, 1.4, 1.2]}}}, "in_rev-vdW-DF2": {"apart": {"OC(O)CC(O)CF2O*": "O to 2 Cu (×3); C to 2 Cu; C to 1 Cu", "F*": "F to 3 Cu", "OC(O)CC(O)CFO*": "O to 2 Cu; C to 2 Cu; O to 1 Cu"}, "along_the_path": {"before": {"eV_against_the_top_on_the_structures_mesh": -0.02, "parting_C7–F10_Å": 1.41, "bonded": "O to 2 Cu (×2); C to 2 Cu; C to 1 Cu; O to 1 Cu"}, "top": {"eV_against_the_top_on_the_structures_mesh": 0.0, "parting_C7–F10_Å": 1.6, "bonded": "O to 2 Cu (×2); C to 2 Cu; C to 1 Cu; O to 1 Cu; F to 1 Cu"}, "after": {"eV_against_the_top_on_the_structures_mesh": -0.48, "parting_C7–F10_Å": 3.48, "bonded": "O to 2 Cu (×2); C to 2 Cu; C to 1 Cu; F to 2 Cu"}}, "at_the_top": {"bonds_to_the_slab_Å": {"O3–Cu(s)": [2.01, 2.04], "C4–Cu(s)": [1.98, 2.15], "C5–Cu(s)": [2.12], "O6–Cu(s)": [2.07, 2.07], "O8–Cu(s)": [1.96], "F10–Cu(s)": [2.18]}, "own_bonds_Å": {"O1–C2": 1.21, "C2–O3": 1.38, "C2–C4": 1.49, "C4–C5": 1.41, "C5–O6": 1.33, "C5–C7": 1.56, "C7–O8": 1.28, "C7–F9": 1.35, "C7–F10": 1.6}, "bader_charge_e": -2.11, "bader_charges_e": {"O1": -1.06, "C2": 1.51, "O3": -1.07, "C4": -0.31, "C5": 0.57, "O6": -1.06, "C7": 1.66, "O8": -1.14, "F9": -0.61, "F10": -0.6}, "work_function_eV": {"clean": 5.04, "with_it": 6.12}, "d_band_centre_of_the_bonded_atoms_when_clean_eV": -2.45, "largest_move_of_a_slab_atom_Å": 0.21, "wavenumbers_cm-1": "59i 70 80 119 135 195 207 229 232 241 280 303 314 407 425 461 489 604 666 673 694 733 799 883 1005 1097 1163 1307 1362 1678", "structure_Å": "O1 0.00 0.00 3.53; C2 -0.05 -0.03 2.32; O3 1.09 -0.03 1.55; C4 -1.32 -0.19 1.56; C5 -2.52 0.47 1.89; O6 -3.71 -0.04 1.56; C7 -2.62 1.90 2.50; O8 -3.52 2.67 2.01; F9 -2.58 1.87 3.85; F10 -1.20 2.54 2.16; Cu(s) 1.55 -1.38 0.10; Cu(s) 0.40 0.95 -0.07; Cu(s) -1.07 -1.47 0.07; Cu(s) -2.09 0.87 -0.15; Cu(s) -3.60 -1.45 0.05; Cu(s) -4.83 0.86 0.08; Cu(s) -3.53 3.09 0.09; Cu(s) -0.93 3.13 0.08"}}, "notes": ["Whatever has over nine atoms other than H is in a wider cell than the rest. Each energy is taken against its own cell's clean slab."], "run_times": ["a search for a fragment's poses with the learned potential PET-MAD (110 atoms): 1,164 s on 16 vCPUs (AMD EPYC).", "a search for a step's saddles with the learned potential PET-MAD (110 atoms): 1,199 s on 16 vCPUs (Intel Xeon).", "rev-vdW-DF2 search for a saddle and its ends in our DFT code, with the learned potential PET-MAD choosing the steps (110 atoms): 1,196 s on 16 vCPUs (Intel Xeon).", "rev-vdW-DF2 relaxation of a slab in our DFT code (100 atoms): 52 s on 16 vCPUs (AMD EPYC).", "rev-vdW-DF2 single point on a slab in our DFT code, with a search for lower electronic states, 3 runs (100 to 110 atoms): 53 to 939 s each on 16 vCPUs (AMD EPYC, Intel Xeon).", "r²SCAN+rVV10 single point on a slab in our DFT code, with a search for lower electronic states, 2 runs (100 to 110 atoms): 328 to 388 s each on 16 vCPUs (AMD EPYC, Intel Xeon).", "optB88-vdW single point on a slab in our DFT code, with a search for lower electronic states, 2 runs (100 to 110 atoms): 138 to 181 s each on 16 vCPUs (Intel Xeon).", "RPBE single point on a slab in our DFT code, with a search for lower electronic states, 2 runs (100 to 110 atoms): 48 to 150 s each on 16 vCPUs (AMD EPYC, Intel Xeon).", "searches for saddles and their ends with a learned potential, and not DFT (110 atoms): 39 s on one shared H100.", "rev-vdW-DF2 force constants of an adsorbate by finite differences in our DFT code, 2 runs (110 atoms): 1,075 to 1,458 s each on 16 vCPUs (AMD EPYC, Intel Xeon)."]}